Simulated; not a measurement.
{"formula": "TlSnS3", "space_group": "P-1", "property": "spin–orbit splittings at the band edges", "method": {"name": "r²SCAN with spin–orbit coupling", "program": "dft", "known_error": "In our tests on 11 semiconductors with no atom heavier than tellurium, r²SCAN's split-off energies were typically 5% under the measured ones (in Carrier and Wei, arXiv:cond-mat/0403409), while its gaps are usually too narrow, and its spin splittings have had only one test against measurement (Sakano et al., arXiv:1205.3005)."}, "notes": ["The bands, and so the gap, were made self-consistent with spin–orbit coupling, with no atom moved.", "The crystal has an inversion, which with time reversal keeps every level twofold, so no band's spins are split.", "Coordinates of k are in the reciprocal axes of the conventional cell.", "The remaining notes are on the crystal's structure and ground state.", "The gap in r²SCAN+rVV10 is typically 20 to 30% too narrow, by our tests."], "values": {"r²SCAN_gap_without_the_coupling_eV": 1.4, "r²SCAN_gap_with_the_coupling_eV": 1.37, "valence_top_at": "near k = (0.27, −0.62, 0.1)", "conduction_bottom_at": "near k = (0.01, 0.36, −0.33)", "valence_spin_splitting_meV": 0, "valence_spin_splitting_coefficient_α_eV_Å": 0, "conduction_spin_splitting_meV": 0, "conduction_spin_splitting_coefficient_α_eV_Å": 0}, "structure": {"cell": {"a": 6.608, "b": 6.258, "c": 7.993, "alpha": 115.37, "beta": 95.74, "gamma": 113.25}, "sites": [["Tl", "2i", 0.101, 0.1679, 0.3563], ["Sn", "2i", 0.3065, 0.613, 0.0809], ["S", "2i", 0.0304, 0.4775, 0.7807], ["S", "2i", 0.3513, 0.231, 0.0454], ["S", "2i", 0.4304, -0.0421, 0.6006]], "relaxed_in": "r²SCAN+rVV10", "starting_structure": "a calculated one, made by putting other elements into a structure from the Materials Project or the Crystallography Open Database and relaxing it with the learned potential PET-OMat"}, "ground_state": {"method": "r²SCAN+rVV10", "program": "dft", "energy_above_hull_meV_per_atom": 30, "magnetic_order": "none"}, "notes_on_the_results": {"notes": ["Without the coupling, neither edge is a threefold level that lies clear of the other bands, so no split-off energy is given."]}, "run_times": {"this_property": ["r²SCAN single point, 2 runs (10 atoms): 5 s (48 k-points) and 35 s (180 k-points) on 4 vCPUs.", "r²SCAN single point with band energies, 3 runs (10 atoms, 48 k-points): from 7 s (bands at 45 k-points) to 30 s (bands at 104 k-points) on 4 vCPUs, summing to 55 s.", "r²SCAN+SOC single point with band energies (10 atoms, 48 k-points, with a search for the band edges over many further k-points): 12 s on 16 vCPUs (Intel Xeon).", "Together these used 9.5 vCPU-minutes."]}}